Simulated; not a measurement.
{"formula": "Cu2CoSiO5", "space_group": "C2/m", "property": "electric field gradients and quadrupole couplings", "method": {"name": "r²SCAN+U (U = 2.3 eV on Co)", "program": "dft", "known_error": "In our tests on 74 crystals, none a known magnet or with a U, 83 quadrupole couplings lay typically 10% from the measured ones, but small ones can be far off, and in four salts with nearly degenerate d orbitals Fe's Mössbauer splittings were mostly 1.6 to 3 times too large."}, "notes": ["The gradients are for atoms at rest. Vzz is the tensor's principal value of largest size. A coupling is the size of eQVzz/h, for the isotope's tabulated quadrupole moment Q (Stone, IAEA, INDC(NDS)-0833, 2021). A site's number counts its element's sites in the structure's order.", "The remaining notes are on the crystal's structure and ground state.", "r²SCAN binds monovalent Cu in oxides too weakly against divalent Cu and the metal, by about 0.1 eV for each Cu atom in our test against measurement. So it makes Cu₂O unstable against CuO and Cu, though the real one is stable.", "r²SCAN+U can choose the wrong magnetic order, or give one to a crystal that really has none."], "caution": "Some of these results are doubtful; see the notes after them.", "structure": {"cell": {"a": 9.453, "b": 6.26, "c": 7.899, "beta": 118.43}, "sites": [["Cu", "4e", 0.25, 0.25, 0], ["Cu", "4i", 0.1109, 0, 0.199], ["Co", "4h", 0, 0.2647, 0.5], ["Si", "4i", 0.2724, 0, 0.651], ["O", "4i", 0.1082, 0, 0.4378], ["O", "4i", 0.1272, 0, 0.9681], ["O", "4i", 0.4346, 0, 0.6312], ["O", "8j", 0.2464, 0.218, 0.7482]], "relaxed_in": "r²SCAN+U (U = 2.3 eV on Co)", "starting_structure": "a calculated one from the Open Quantum Materials Database"}, "values": {"sites": {"Cu1": {"Vzz_1e21_V_per_m2": -4.4, "asymmetry": 0.58, "isotope": "63Cu", "quadrupole_coupling_size_MHz": 23.4, "highest_NQR_line_MHz": 12.3}, "Cu2": {"Vzz_1e21_V_per_m2": 14.7, "asymmetry": 0.46, "Vzz_axis": "along c (towards a neighbouring O)", "isotope": "63Cu", "quadrupole_coupling_size_MHz": 78.3, "highest_NQR_line_MHz": 40.5}, "Co": {"Vzz_1e21_V_per_m2": 9.0, "asymmetry": 0.18, "isotope": "59Co", "quadrupole_coupling_size_MHz": 91.4, "highest_NQR_line_MHz": 19.5}, "Si": {"Vzz_1e21_V_per_m2": -2.08, "asymmetry": 0.91}, "O1": {"Vzz_1e21_V_per_m2": 3.71, "asymmetry": 0.2, "isotope": "17O", "quadrupole_coupling_size_MHz": 2.3, "highest_NQR_line_MHz": 0.684}, "O2": {"Vzz_1e21_V_per_m2": -3.54, "asymmetry": 0.45, "isotope": "17O", "quadrupole_coupling_size_MHz": 2.19, "highest_NQR_line_MHz": 0.633}, "O3": {"Vzz_1e21_V_per_m2": 4.92, "asymmetry": 0.72, "isotope": "17O", "quadrupole_coupling_size_MHz": 3.04, "highest_NQR_line_MHz": 0.844}, "O4": {"Vzz_1e21_V_per_m2": 4.31, "asymmetry": 0.75, "isotope": "17O", "quadrupole_coupling_size_MHz": 2.67, "highest_NQR_line_MHz": 0.735}}}, "ground_state": {"method": "r²SCAN+U", "program": "dft", "energy_above_hull_meV_per_atom": 37, "magnetic_order": "antiferromagnetic"}, "notes_on_the_results": {"notes": ["By Löwdin's projections, Cu1's d orbitals hold 9.29 electrons, and dxy + dx²−y² − (dxz + dyz)/2 − dz² is −0.55, with z along the axis of Vzz; Cu2's d orbitals hold 9.30 electrons, and dxy + dx²−y² − (dxz + dyz)/2 − dz² is +0.60, with z along the axis of Vzz. These counts move charge from anions to cations, so they compare only between sites with like neighbours, and to about 0.03 electron. A positive imbalance makes Vzz more positive, but uneven p orbitals, which aren't counted, often outweigh it.", "The gradients are those of the magnetic state, whose order, uneven filling of the orbitals or slight distortion can give a site a gradient or an asymmetry that the structure's symmetry forbids. Where it makes a site's atoms differ, the largest is given. Vzz runs from −4.40 to −4.03 at Cu1 and from +4.15 to +4.31 at O4. An NQR line leaves out the hyperfine field of that order, which would split it.", "Where the asymmetry is near 1, Vzz's sign and axis say little.", "The remaining notes are on the crystal's structure and ground state.", "In its magnetic order, a distortion shifts atoms by up to 0.04 Å, which is averaged out in the structure that is given.", "The electrons with a U may settle in several states, and this is the lowest that a search found in this cell.", "The crystal has moments on Cu, which has no U, and in our tests on such compounds the gap in r²SCAN+U was typically a third of HSE06's."]}, "run_times": {"this_property": ["r²SCAN+U single point with electric field gradients (36 atoms, 96 k-points, spin-polarised): 1.8 min on 16 vCPUs (AMD EPYC).", "r²SCAN+U single point (36 atoms, 96 k-points, spin-polarised): 2.9 min on 16 vCPUs (AMD EPYC).", "Together these used 75 vCPU-minutes."]}}